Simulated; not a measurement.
{"formula": "BaSrCuS3", "space_group": "Cmcm", "property": "plasma frequency and Fermi velocity", "method": {"name": "r²SCAN+rVV10", "program": "The DFT code and BoltzTraP2 26.3.1", "known_error": "In our tests on 28 metals, its plasma frequencies missed the measured ones by 13% in the median and were mostly too high, most of all in the magnets Fe and FeSn, at 1.7 and 2.6 times the measured."}, "notes": ["BoltzTraP2 interpolated the bands from 875 irreducible k-points. The sums over the Fermi surface are at 300 K, without spin–orbit coupling. The plasma frequency is Drude's, unscreened. All electrons are taken to have one mean free path λ, which isn't calculated. Correlations that make electrons heavier are left out.", "These are the figures of the magnetic order that is given, and can change much with that order."], "caution": "The crystal's structure or ground state is in some doubt; see the notes after the results.", "values": {"plasma_frequency_eV": 1.4, "rms_fermi_velocity_1e5_m_per_s": 1.8, "resistivity_times_mean_free_path_1e-16_ohm_m2": 46.9, "lowest_plasma_frequency_eV": 0.45, "highest_plasma_frequency_eV": 2.21, "resistivity_times_mean_free_path_along_best_axis_1e-16_ohm_m2": 19.4, "resistivity_times_mean_free_path_along_worst_axis_1e-16_ohm_m2": 419}, "structure": {"cell": {"a": 4.152, "b": 12.881, "c": 11.277}, "sites": [["Ba", "4c", 0, 0.2571, 0.25], ["Sr", "4a", 0, 0, 0], ["Cu", "4c", 0, 0.5376, 0.25], ["S", "4c", 0, 0.9495, 0.25], ["S", "8f", 0, 0.3551, 0.5846]], "relaxed_in": "r²SCAN+rVV10", "starting_structure": "a calculated one from the Alexandria database"}, "ground_state": {"method": "r²SCAN+rVV10", "program": "dft", "energy_above_hull_meV_per_atom": 108, "magnetic_order": "antiferromagnetic"}, "notes_on_the_results": {"notes": ["The plasma frequency is 2.21 eV along a, 0.90 along b and 0.45 along c, with a root mean square of 1.40. On their own k-mesh, these sums have 0.58 states per eV and atom at the Fermi level.", "The resistivity times λ is 19.4 × 10⁻¹⁶ Ω m² along a, 100 along b and 419 along c, with a harmonic mean of 46.9.", "The remaining notes are on the crystal's structure and ground state.", "DFT often gives a metal weak moments that the real one lacks, so this one's may not be real."]}, "run_times": {"this_property": ["r²SCAN+rVV10 single point with band energies, 8 runs (12 atoms, 288 k-points, spin-polarised): from 41 s (bands at 66 k-points) to 71 s (bands at 320 k-points) on 16 vCPUs (AMD EPYC), summing to 8.4 min.", "BoltzTraP2, band interpolation and Boltzmann transport, 4 runs (12 atoms): from 3 s (12 bands, 66 irreducible k-points) to 8 s (14 bands, 875 irreducible k-points) on 4 vCPUs (AMD EPYC), summing to 19 s.", "Together these used 2.3 vCPU-hours."]}}